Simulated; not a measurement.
{"formula": "VMoGaC", "space_group": "P-3m1", "property": "optical response and colour of a metal", "method": {"name": "r²SCAN", "program": "dft", "known_error": "In our tests on 21 metals, its reflectance near 633 nm missed the measured one by 4 percentage points in the median, but by 19 to 28 in copper, TiN and AuAl₂, and in an earlier test by 38 in VN."}, "notes": ["The spectrum is that of independent particles, without local fields or spin–orbit coupling. The free electrons' damping isn't calculated, but taken as 0.1 eV. The transitions between bands are smeared by 0.1 eV, and their lifetimes, which would smooth peaks and dips, are left out.", "A reflectance is a flat surface's at normal incidence, and the colour is that of its mirror reflection in daylight. They and ε are means over polarisations. The film is free-standing and has that mean ε, and the sunlight is AM1.5G. The sphere is far smaller than the wavelength, and a value for a range is a mean over photon energy.", "The lowest plasmon is taken as the first energy at which ε₁ rises through zero with an ε₂ under 2, or under 5 if that zero is sharp. The strongest peak of energy loss can lie far higher. Over 8 eV ε₁ often grazes zero, so the plasmon can be many eV wide, and another zero could have counted. Its energy hasn't been tested against measurement."], "structure": {"cell": {"a": 2.975, "c": 13.021}, "sites": [["V", "2d", "1/3", "2/3", 0.0826], ["Mo", "2d", "1/3", "2/3", 0.4058], ["Ga", "2d", "1/3", "2/3", 0.7583], ["C", "1a", 0, 0, 0], ["C", "1b", 0, 0, 0.5]], "relaxed_in": "r²SCAN", "starting_structure": "a calculated one from the Open Quantum Materials Database"}, "values": {"unscreened_plasma_energy_of_free_electrons_eV": 4.16, "least_unscreened_plasma_energy_over_polarisations_eV": 1.99, "polarisation_of_plasmon_and_onset": "across c", "lowest_plasmon_eV": 20.91, "interband_onset_eV": null, "reflectance_percent": {"450 nm": 47, "550 nm": 47, "633 nm": 50, "650 nm": 51}, "permittivity_at_633_nm": {"ε1": 5.0, "ε2": 19}, "interband_ε2": {"0.5 eV": 47, "0.75 eV": 33, "1 eV": 26, "1.25 eV": 25, "1.5 eV": 22, "2 eV": 18, "3 eV": 17, "5 eV": 10}, "colour_CIELAB": {"L*": 75, "a*": 1, "b*": 0, "C*": 1}, "sunlight_absorbed_by_an_opaque_piece_percent": 46, "daylight_through_a_10_nm_film_percent": 24, "width_of_hyperbolic_range_eV": 0.0, "absorption_of_a_small_sphere_in_water_um2_per_um3": {"400 to 700 nm": 12, "700 to 1350 nm": 5.0}, "mean_interband_ε2_from_800_to_2500_nm": 29}, "ground_state": {"method": "r²SCAN", "program": "dft", "energy_above_hull_meV_per_atom": 53, "magnetic_order": "none"}, "notes_on_the_results": {"notes": ["The free electrons' plasma energy is 4.16 eV (4.9 across c and 2.0 along c). The plasmon is given for light polarised across c, where the crystal conducts best. That polarisation's ε₁ first rises through zero at 1.83 eV, but with an ε₂ of 18 that is too damped to count as a plasmon. The lowest zero that is sharp, or has little loss, is the plasmon at 20.91 eV.", "Up to 8 eV, the mean ε₂ of the transitions between bands has a local peak of 16 at 5.9 eV. For light polarised across c, the ε₂ of the transitions between bands is already over 1 at 0.3 eV, the lowest energy that is looked at, so no onset is given. A clear window, in which it stays under 1 just above the plasmon, is looked for only where the plasmon lies under 5 eV.", "At 633 nm, depending on the polarisation, it reflects 49% across c and 51% along c, a contrast of 2 points.", "Between 0.5 and 5 eV, a small sphere of it in water absorbs with its most prominent peak at 4.82 eV, where its cross-section for each volume is 41 μm² per μm³ and ε is 0.29 + 10i for the polarisation that absorbs most. The sphere's plasmon needs ε₁ near −3.5 and a small ε₂.", "From 0.3 eV, the lowest energy that is looked at, to 1.82 eV, ε₁ is negative for one polarisation and positive for another, and that is the widest of several such stretches. But to count as hyperbolic it has to be larger in size than ε₂ in both, and no such range is 0.05 eV wide. Within that stretch it comes nearest at 0.91 eV, where ε is −9.0 + 29i across c and 6.2 + 21i along c."]}, "run_times": {"this_property": ["r²SCAN single point with independent-particle optics (8 atoms, 900 k-points, 99 bands, k·p interpolation between the k-points): 73 s on 4 vCPUs (Intel Xeon)."]}}